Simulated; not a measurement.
{"formula": "FeCu2", "space_group": "I4/mmm", "property": "relaxed structure and formation energy", "method": {"name": "r²SCAN", "program": "dft", "known_error": "On magnetic metals in our tests, it missed measured formation enthalpies by 0.08 eV per atom and volumes by 2% on average. Its competing phases and elements may have used any of our builds. Put on one zero, their energies agreed within 0.13 meV per atom in nine of ten, but about one magnetic run in fifty ended in another state."}, "notes": ["A learned potential took the relaxation's first steps, and DFT finished it. No distortion of lower symmetry was looked for, except any that an order of spins or orbitals brings, so the crystal may be unstable against one.", "The hull is built from a list of measured and predicted phases of these elements, in the same method. Most of those were relaxed by a learned potential and then loosely by DFT, which in a few left the potential's cell as it was.", "In our tests the cohesive energies of 22 transition metals missed by 0.4 eV per atom on average, and a compound carries its elements' errors in proportion.", "The states at the Fermi level are averaged over about 0.1 eV.", "The formation energy is relative to ferromagnetic bcc Fe and fcc Cu.", "Our list of phases has no other structure of this formula, so none was compared.", "r²SCAN puts the magnetic metals Cr, Fe and Co too low in energy beside many of their compounds, so one that has been made can seem unstable, most of all where that element is among its competing phases. In our tests, the formation energies of CoSb, Co₂P, Zr₂Co, HfCo₂, FeGe, FeSi and Cr₃Si lay about 0.1 to 0.2 eV per atom above measured ones, but those of Pt's alloys with Cr or Fe (CrPt₃, FePt, FePt₃ and Fe₃Pt) lay about as far below.", "r²SCAN can give a metal moments that are too large, or that the real one lacks, and can choose the wrong order."], "values": {"formation_energy_eV_per_atom": 0.1, "energy_above_hull_meV_per_atom": 100, "cohesive_energy_eV_per_atom": 4.05, "band_gap_eV": 0.0, "states_at_fermi_level_per_eV_per_atom": 0.49, "unenhanced_sommerfeld_coefficient_mJ_per_K2_per_mol_of_atoms": 1.14, "density_g_per_cm3": 8.67, "volume_Å3_per_atom": 11.67, "magnetic_order": "ferromagnetic", "kind_of_order_is_decided_in_this_method": true, "net_moment_μB_per_formula_unit": 2.87, "dimensions_of_bonding": 3, "is_polar": false, "nearest_neighbours_Å": {"Cu–Cu": 2.52, "Fe–Fe": 2.52}, "neighbours": {"Fe": "4 Fe at 2.52 Å and 8 Cu at 2.57 Å [cuboctahedron]", "Cu": "8 Cu (4 at 2.52 and 4 at 2.54 Å) and 4 Fe at 2.57 Å [cuboctahedron]"}, "lowest_mixture_of_other_formulas": [{"formula": "Cu", "share_of_atoms": 0.667}, {"formula": "Fe", "share_of_atoms": 0.333}], "energy_above_that_mixture_meV_per_atom": 100}, "structure": {"cell": {"a": 2.517, "c": 11.052}, "sites": [["Fe", "2a", 0, 0, 0], ["Cu", "4e", 0, 0, 0.3317]], "relaxed_in": "r²SCAN", "before_relaxation": {"source": "a calculated one from the Alexandria database", "space_group": "I4/mmm", "cell": {"a": 2.532, "c": 11.146}, "sites": [["Fe", "2a", 0, 0, 0], ["Cu", "4e", 0, 0, 0.3333]]}}, "run_times": {"relaxation_and_ground_state": ["The learned potential PET-OMat, first guess at the structure, which DFT may not use (3 atoms): 9 s on 4 vCPUs (AMD EPYC).", "r²SCAN single point, 5 runs: from 3 s (3 atoms, 1,600 k-points, light settings) to 11 s (6 atoms, 800 k-points, spin-polarised, light settings) on 4 vCPUs (AMD EPYC), summing to 33 s.", "r²SCAN single point, 8 runs (spin-polarised): from 8 s (6 atoms, 800 k-points, light settings) to 48 s (12 atoms, 400 k-points, light settings) on 16 vCPUs (AMD EPYC), summing to 2.4 min.", "r²SCAN relaxation (3 atoms, 1,125 k-points, spin-polarised, 5 steps): 9 s on 4 vCPUs (AMD EPYC).", "r²SCAN relaxation, 4 runs (spin-polarised): from 11 s (12 atoms, 288 k-points, 6 steps) to 21 s (6 atoms, 3,200 k-points, 7 steps) on 16 vCPUs (AMD EPYC), summing to 64 s.", "r²SCAN single point with band energies (3 atoms, 6,400 k-points, bands at 544 k-points, spin-polarised): 12 s on 16 vCPUs (AMD EPYC).", "Together these used 62 vCPU-minutes."]}}